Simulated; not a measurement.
{"formula": "LuGaO3", "space_group": "P6_3cm", "property": "spin–orbit splittings at the band edges", "method": {"name": "r²SCAN with spin–orbit coupling", "program": "dft", "known_error": "In our tests on 11 semiconductors with no atom heavier than tellurium, r²SCAN's split-off energies were typically 5% under the measured ones (in Carrier and Wei, arXiv:cond-mat/0403409), while its gaps are usually too narrow, and its spin splittings have had only one test against measurement (Sakano et al., arXiv:1205.3005)."}, "notes": ["The bands, and so the gap, were made self-consistent with spin–orbit coupling, with no atom moved.", "r²SCAN puts lutetium's filled 4f level too high, so it may form the valence top here or mix into it, where a real crystal's doesn't.", "The remaining notes are on the crystal's structure and ground state.", "The gap in r²SCAN is typically 20 to 30% too narrow, by our tests."], "caution": "Some of these results are doubtful; see the notes after them.", "structure": {"cell": {"a": 5.933, "c": 11.615}, "sites": [["Lu", "2a", 0, 0, 0], ["Lu", "4b", "1/3", "2/3", 0.0426], ["Ga", "6c", 0.3342, 0, 0.2751], ["O", "2a", 0, 0, 0.2988], ["O", "4b", "1/3", "2/3", 0.2552], ["O", "6c", 0.3048, 0, 0.112], ["O", "6c", 0.3615, 0, 0.4369]], "relaxed_in": "r²SCAN", "starting_structure": "a calculated one from the Materials Project"}, "values": {"r²SCAN_gap_without_the_coupling_eV": 3.35, "r²SCAN_gap_with_the_coupling_eV": 3.12, "valence_top_at": "Γ", "conduction_bottom_at": "Γ", "valence_spin_splitting_meV": 0, "valence_spin_splitting_coefficient_α_eV_Å": "under 0.05", "conduction_spin_splitting_meV": 0, "conduction_spin_splitting_coefficient_α_eV_Å": "under 0.05"}, "ground_state": {"method": "r²SCAN", "program": "dft", "energy_above_hull_meV_per_atom": 12, "magnetic_order": "none"}, "notes_on_the_results": {"notes": ["Without the coupling, the valence edge at Γ has three levels within 36 meV. With it, the second pair of levels there lies 19 meV lower than the first, and the third 88 meV lower. The closest fit to one threefold level has a split-off energy of 74 meV. That doesn't count as a value, since without the coupling another level lies only 12 meV beyond them, and may be among those pairs.", "Without the coupling, the conduction edge isn't a threefold level that lies clear of the other bands, so it gets no split-off energy.", "Spins at the valence edge: the band's two branches lie within 1 meV of each other. Near Γ they have no splitting that is linear in k, or one with a coefficient under 0.05 eV Å.", "Spins at the conduction edge: the band's two branches lie within 1 meV of each other. Near Γ they have no splitting that is linear in k, or one with a coefficient under 0.05 eV Å."]}, "run_times": {"this_property": ["r²SCAN+SOC single point with band energies (30 atoms, 32 k-points, with a search for the band edges over many further k-points): 92 s on 16 vCPUs (AMD EPYC)."]}}